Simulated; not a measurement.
{"conductor": "MoSi2 (C11b)", "space_group": "I4/mmm (139)", "shape": "a free-standing (110) film", "atoms_in_the_bare_cut's_repeat": "Mo8Si16", "cover_on_the_upper_face": "O", "nominal_thickness_nm_at_r²SCAN's_lattice": 1.81, "series": ["The (110) films of MoSi2 (C11b), with O on the upper face", "Covers on the 1.81 nm (110) film of MoSi2 (C11b)"], "about": "The ballistic conductance counts the channels that are open along the current, with the atoms at rest. It's the most that this perfect periodic structure could pass, with ideal contacts, and isn't a resistivity: a real line conducts far less once it's longer than a mean free path, and roughness can scatter its surface's states most.", "method": "Plane-wave PAW DFT in VASP, in r²SCAN, PBEsol and RPBE, at 450 eV, with the datasets O, Si and Mo_pv, about 13 Å of vacuum and no dipole correction. The structure is r²SCAN's, and in PBEsol and RPBE it's scaled evenly to that method's own bulk volume, without being relaxed again. The self-consistent run, which gives the work function, has a Gaussian smearing of 0.06 eV, and k-points that span 60 Å or more. In its fixed potential we took the bands and their slopes at 586 k-points in r²SCAN, on a mesh that is 2 times as fine near the Fermi level. Our own script then continued each level linearly across its cell of that mesh, found the chemical potential at 300 K, and averaged the number of open channels over the electrons' energies. The bulk's values are calculated likewise, along the same direction. The nominal thickness is that of a layer that holds the conductor's atoms at the bulk's mean volume for an atom. The adsorption energy is over the bare film and half of a molecule of O2, at 0 K and with no zero-point energy, so a negative one binds. 1 fΩ m² is 10⁻¹⁵ Ω m², and one quantum is 77.5 µS.", "structure_found_by": "It's a flat cut through the crystal. It keeps r²SCAN's bulk lattice along its plane, in the shortest repeat. PBEsol relaxed all its atoms, both as cut and from a shaken start with no symmetry. The shaken one ended no lower, to within 8 meV, so r²SCAN then relaxed the other. Longer repeats and other packings weren't searched, so it needn't be the lowest form, and a real film might reconstruct or break up. One O atom in each repeat was then set on the upper face at 6 places in turn, and the whole film was shaken and relaxed in PBEsol. Those ended up to 0.96 eV apart, and r²SCAN relaxed the lowest, in any symmetry that it nearly had and that cost it no energy. It did the same for the next that was over 0.02 eV higher, and this is the lower of the two. Other coverages, other orders and starts beneath the face weren't tried. The cover has one atom in each repeat of the bare film, or 5.6 per nm². It's perfectly ordered, so it changes the bands but scatters nothing. Its atoms lie 4.5 Å apart, in rows that are 3.9 Å apart and run at 0° to [1-1-1] and 60° to [1-10]. r²SCAN's relaxation has 0.1 eV of smearing, and k-points that span 40 Å or more. With those it also tried a start with parallel moments and one with mixed signs. No moment of 0.1 μB stayed that lowers the cell by 3 meV, so the final runs start with no spin.", "tests": "Our sums gave free electrons' exact conductance within 1% in one, two and three dimensions, but they can miscount at a node or a small gap, usually upwards, unless the mesh there is very fine. Several metals' bulk conductances are within about 1% of those that a second code, our DFT code, gave by another method, and CoSi's and CuAl2's within 3%. A finer mesh moved most tested bulks' by at most about 1%. In seven films, of Cu, Ru, Mo, NiAl, MoP, CoSi and NbAs, a cutoff of 600 eV, 5 Å more vacuum, denser k-points or a finer mesh for the bands moved r²SCAN's conductance by at most 1.1%, its excess energy by 0.4% and its work function by 0.03 eV (0.7%). ", "lab_check": "The conductance hasn't been checked against measurements. The work functions missed our check, on 24 clean faces of ten elements, in films of 1.5 nm or more, against Derry, Kern and Worth's recommended values (as arXiv:1902.07811 quotes them). On average r²SCAN's were 0.28 eV (5.9%) off, PBEsol's 0.20 eV (4.2%) and RPBE's 0.41 eV (8.7%), mostly too low, where our mark was 5%. Their changes between faces were 38 to 43% off, against a mark of 35%, though about 89% had the right sign.", "results": {"r²SCAN": {"ballistic_conductance_along": {"[1-1-1]": {"in_quanta_of_2e2_over_h_per_nm_of_width": 4.91, "per_area_of_the_cross_section_per_fOhm_m2": 0.21, "the_bulk's_per_fOhm_m2": 0.135, "over_the_bulk's": 1.55, "over_the_bare_film's": 0.767, "quanta_with_the_chemical_potential_shifted_by_eV": {"-0.2": 4.54, "-0.1": 4.18, "+0.1": 6.23, "+0.2": 6.54}, "conductivity_over_the_bulk's_if_all_states_had_one_lifetime": 0.875}, "[1-10]": {"in_quanta_of_2e2_over_h_per_nm_of_width": 4.85, "per_area_of_the_cross_section_per_fOhm_m2": 0.207, "the_bulk's_per_fOhm_m2": 0.113, "over_the_bulk's": 1.84, "over_the_bare_film's": 0.784, "quanta_with_the_chemical_potential_shifted_by_eV": {"-0.2": 4.52, "-0.1": 4.21, "+0.1": 6.64, "+0.2": 6.72}, "conductivity_over_the_bulk's_if_all_states_had_one_lifetime": 0.995}}, "density_of_states_at_the_chemical_potential_per_eV_and_atom_of_the_conductor": 0.228, "the_bulk's_density_of_states": 0.0679, "mean_of_the_two_faces'_work_functions_eV": 4.34, "adsorption_energy_eV_per_atom": -3.22}, "PBEsol": {"lengths_scaled_by": 0.9975, "ballistic_conductance_along": {"[1-1-1]": {"in_quanta_of_2e2_over_h_per_nm_of_width": 5.93, "per_area_of_the_cross_section_per_fOhm_m2": 0.254, "the_bulk's_per_fOhm_m2": 0.156, "over_the_bulk's": 1.63, "over_the_bare_film's": 0.812, "quanta_with_the_chemical_potential_shifted_by_eV": {"-0.2": 5.32, "-0.1": 4.9, "+0.1": 6.94, "+0.2": 7.09}, "conductivity_over_the_bulk's_if_all_states_had_one_lifetime": 0.913}, "[1-10]": {"in_quanta_of_2e2_over_h_per_nm_of_width": 6.2, "per_area_of_the_cross_section_per_fOhm_m2": 0.266, "the_bulk's_per_fOhm_m2": 0.122, "over_the_bulk's": 2.19, "over_the_bare_film's": 0.811, "quanta_with_the_chemical_potential_shifted_by_eV": {"-0.2": 5.07, "-0.1": 4.7, "+0.1": 7.32, "+0.2": 6.97}, "conductivity_over_the_bulk's_if_all_states_had_one_lifetime": 1.22}}, "density_of_states_at_the_chemical_potential_per_eV_and_atom_of_the_conductor": 0.28, "the_bulk's_density_of_states": 0.0801, "mean_of_the_two_faces'_work_functions_eV": 4.47, "adsorption_energy_eV_per_atom": -3.25}, "RPBE": {"lengths_scaled_by": 1.0085, "ballistic_conductance_along": {"[1-1-1]": {"in_quanta_of_2e2_over_h_per_nm_of_width": 5.45, "per_area_of_the_cross_section_per_fOhm_m2": 0.231, "the_bulk's_per_fOhm_m2": 0.145, "over_the_bulk's": 1.59, "over_the_bare_film's": 0.794, "quanta_with_the_chemical_potential_shifted_by_eV": {"-0.2": 5.22, "-0.1": 4.56, "+0.1": 6.55, "+0.2": 6.73}, "conductivity_over_the_bulk's_if_all_states_had_one_lifetime": 0.887}, "[1-10]": {"in_quanta_of_2e2_over_h_per_nm_of_width": 5.49, "per_area_of_the_cross_section_per_fOhm_m2": 0.233, "the_bulk's_per_fOhm_m2": 0.116, "over_the_bulk's": 2.01, "over_the_bare_film's": 0.809, "quanta_with_the_chemical_potential_shifted_by_eV": {"-0.2": 5.03, "-0.1": 4.39, "+0.1": 6.87, "+0.2": 6.56}, "conductivity_over_the_bulk's_if_all_states_had_one_lifetime": 1.09}}, "density_of_states_at_the_chemical_potential_per_eV_and_atom_of_the_conductor": 0.274, "the_bulk's_density_of_states": 0.0802, "mean_of_the_two_faces'_work_functions_eV": 4.27, "adsorption_energy_eV_per_atom": -2.81}}, "agreement_on_the_conductance_per_area": {"[1-1-1]": {"range_across_methods_as_percent_of_their_mean": 19, "it_is": "above the bulk's in every method"}, "[1-10]": {"range_across_methods_as_percent_of_their_mean": 25, "it_is": "above the bulk's in every method"}}, "inside_the_film": {"about": "In r²SCAN. The shares of the conductance along [1-1-1] weigh each state by its projections on the atoms' spheres, which favour d orbitals.", "layers": 8, "spacings_of_the_top_layers_in_the_bulk_and_here_A": [[2.265, 2.228], [2.265, 2.265], [2.265, 2.264]], "the_cover": {"atoms_per_nm2": 5.6, "height_over_the_conductor's_highest_atom_A": 1.17, "bonds_within_1.25_times_its_shortest_A": {"Si": [1.81, 1.81], "Mo": [2.21]}, "percent_of_the_conductance": 2.4}, "percent_of_the_conductance_by_layer_from_the_top": [["MoSi2", 22.2], ["MoSi2", 7.1], ["MoSi2", 5.3], ["MoSi2", 5.4], ["MoSi2", 5.5], ["MoSi2", 6.2], ["MoSi2", 7.4], ["MoSi2", 38.5]]}, "structure_in_r²SCAN": {"repeat_A": [[4.5187, 0.0, 0.0], [2.2478, 3.9199, 0.0]], "currents'_directions": {"[1-1-1]": [1.0, 0.0, 0.0], "[1-10]": [0.501, -0.865, 0.0]}, "atoms_A": [["Si", 1.049, 0.616, 7.566], ["Si", 5.614, 3.261, 7.566], ["Mo", 3.331, 1.938, 7.642], ["Si", 4.442, 2.582, 9.796], ["Si", 2.22, 1.295, 9.796], ["Mo", -0.052, -0.021, 9.838], ["Si", 1.067, 0.628, 12.08], ["Si", 5.595, 3.251, 12.08], ["Mo", 3.331, 1.939, 12.086], ["Si", 4.447, 2.587, 14.344], ["Si", 2.214, 1.293, 14.344], ["Mo", -0.052, -0.02, 14.347], ["Si", 1.064, 0.627, 16.61], ["Si", 5.597, 3.253, 16.61], ["Mo", 3.331, 1.94, 16.61], ["Si", 4.447, 2.587, 18.876], ["Si", 2.214, 1.293, 18.876], ["Mo", -0.052, -0.021, 18.871], ["Si", 1.05, 0.633, 21.141], ["Si", 5.599, 3.269, 21.141], ["Mo", 3.323, 1.953, 21.135], ["Si", 4.516, 2.479, 23.396], ["Si", 2.273, 1.179, 23.396], ["Mo", -0.007, -0.1, 23.309], ["O", 3.152, 2.249, 24.57]]}, "run_times": ["r²SCAN relaxation of a bulk crystal, in VASP, 2 runs (3 atoms): 66 to 120 s each on 16 vCPUs (AMD EPYC).", "r²SCAN bands of a bulk crystal, in VASP (3 atoms): 1,870 s on 32 vCPUs (AMD EPYC).", "PBEsol relaxation of a bulk crystal, in VASP, 2 runs (3 atoms): 22 to 82 s each on 16 vCPUs (AMD EPYC).", "PBEsol bands of a bulk crystal, in VASP (3 atoms): 636 s on 32 vCPUs (AMD EPYC).", "RPBE relaxation of a bulk crystal, in VASP, 2 runs (3 atoms): 21 to 88 s each on 16 vCPUs (AMD EPYC).", "RPBE bands of a bulk crystal, in VASP (3 atoms): 575 s on 32 vCPUs (AMD EPYC).", "PBEsol relaxation of a film, in VASP, 10 runs (24 to 25 atoms): 134 to 2,751 s each on 32 vCPUs (AMD EPYC).", "r²SCAN relaxation of a film, in VASP, 3 runs (24 to 25 atoms): 1,114 to 2,987 s each on 32 vCPUs (AMD EPYC).", "r²SCAN single point of a film, in VASP, 7 runs (24 to 25 atoms): 448 to 2,897 s each on 32 vCPUs (AMD EPYC, Intel Xeon).", "r²SCAN bands of a film, in VASP, 2 runs (24 to 25 atoms): 8,916 to 17,211 s each on 32 vCPUs (AMD EPYC).", "r²SCAN single point of a bulk crystal, in VASP (3 atoms): 159 s on 16 vCPUs (Intel Xeon).", "PBEsol bands of a film, in VASP, 2 runs (24 to 25 atoms): 1,037 to 3,383 s each on 32 vCPUs (AMD EPYC).", "PBEsol single point of a bulk crystal, in VASP (3 atoms): 127 s on 16 vCPUs (AMD EPYC).", "RPBE bands of a film, in VASP, 2 runs (24 to 25 atoms): 1,369 to 5,562 s each on 32 vCPUs (AMD EPYC, Intel Xeon).", "RPBE single point of a bulk crystal, in VASP (3 atoms): 90 s on 16 vCPUs (Intel Xeon).", "r²SCAN relaxation of a molecule, in VASP, 2 runs (2 atoms): 24 to 63 s each on 16 vCPUs (AMD EPYC).", "r²SCAN single point of a molecule, in VASP (2 atoms): 34 s on 16 vCPUs (AMD EPYC).", "PBEsol single point of a film, in VASP (24 atoms): 250 s on 32 vCPUs (Intel Xeon).", "PBEsol relaxation of a molecule, in VASP, 2 runs (2 atoms): 14 to 30 s each on 16 vCPUs (AMD EPYC).", "PBEsol single point of a molecule, in VASP (2 atoms): 14 s on 16 vCPUs (AMD EPYC).", "RPBE single point of a film, in VASP (24 atoms): 228 s on 32 vCPUs (AMD EPYC).", "RPBE relaxation of a molecule, in VASP, 2 runs (2 atoms): 17 to 28 s each on 16 vCPUs (AMD EPYC).", "RPBE single point of a molecule, in VASP (2 atoms): 13 s on 16 vCPUs (AMD EPYC)."]}